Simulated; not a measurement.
{"formula": "LaMgGa6", "space_group": "Pmm2", "property": "Bader charges", "method": {"name": "r²SCAN, with Bader's analysis of the density", "program": "our DFT code", "known_error": "In our tests on over 100 crystals, our DFT code's and VASP's mean charges of an element differed by 0.01 e in the median, and by about 0.3 e at most, in perchlorates, where our DFT code's match a calculation with all the electrons."}, "notes": ["Sites are numbered by element in the order of the structure's list, and are given only where an element's atoms differ by 0.05 e or more.", "A Bader charge is not an oxidation state: in a salt it's usually smaller, and in an alloy it also counts how the atoms share the space.", "Our own script averages the atoms' charges, and gives any maximum of the density on a bond between two like atoms of a non-metal or metalloid to those atoms.", "Electrons between the atoms, as in an electride, count as an atom's unless the density has a maximum there."], "values": {"mean_charges_e": {"La": 1.38, "Mg": 1.56, "Ga": -0.49}, "charges_of_unlike_sites_e": {"Ga1": -0.46, "Ga2": -0.29, "Ga3": -0.54, "Ga4": -0.56}, "mean_basin_volumes_Å3": {"La": 23.1, "Mg": 6.8, "Ga": 21.7}}, "structure": {"cell": {"a": 4.512, "b": 6.545, "c": 5.421}, "sites": [["La", "1a", 0, 0, 0], ["Mg", "1d", 0.5, 0.5, 0.2724], ["Ga", "1b", 0, 0.5, 0.9497], ["Ga", "1c", 0.5, 0, 0.4433], ["Ga", "2g", 0, 0.2816, 0.4848], ["Ga", "2h", 0.5, 0.2979, 0.7871]], "relaxed_in": "r²SCAN", "starting_structure": "a calculated one from the Alexandria database"}, "ground_state": {"method": "r²SCAN", "program": "our DFT code", "energy_above_hull_meV_per_atom": 132, "magnetic_order": "none"}, "run_times": {"this_property": ["Our DFT code, r²SCAN single point with Bader charges (8 atoms, 560 k-points): 94 s on 4 vCPUs (Intel Xeon)."]}}